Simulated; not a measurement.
{"formula": "La6Co2Al", "space_group": "Immm", "property": "optical response and colour of a metal", "method": {"name": "r²SCAN", "program": "dft", "known_error": "In our tests on 21 metals, its reflectance near 633 nm missed the measured one by 4 percentage points in the median, but by 19 to 28 in copper, TiN and AuAl₂, and in an earlier test by 38 in VN."}, "notes": ["The spectrum is that of independent particles, without local fields or spin–orbit coupling. The free electrons' damping isn't calculated, but taken as 0.1 eV. The transitions between bands are smeared by 0.1 eV, and their lifetimes, which would smooth peaks and dips, are left out.", "A reflectance is a flat surface's at normal incidence, and the colour is that of its mirror reflection in daylight. They and ε are means over polarisations. The film is free-standing and has that mean ε, and the sunlight is AM1.5G. The sphere is far smaller than the wavelength, and a value for a range is a mean over photon energy.", "r²SCAN misplaces the f levels of La, so the transitions from or to them are unreliable.", "The lowest plasmon is taken as the first energy at which ε₁ rises through zero with an ε₂ under 2, or under 5 if that zero is sharp. The strongest peak of energy loss can lie far higher. Over 8 eV ε₁ often grazes zero, so the plasmon can be many eV wide, and another zero could have counted. Its energy hasn't been tested against measurement.", "The remaining notes are on the crystal's structure and ground state.", "r²SCAN puts the magnetic metals Cr, Fe and Co too low in energy beside many of their compounds, so one that has been made can seem unstable, most of all where that element is among its competing phases."], "structure": {"cell": {"a": 9.344, "b": 10.309, "c": 10.584}, "sites": [["La", "8l", 0, 0.3026, 0.225], ["La", "8m", 0.186, 0, 0.168], ["La", "8n", 0.2994, 0.3294, 0], ["Co", "4g", 0, 0.2393, 0], ["Co", "4i", 0, 0, 0.3462], ["Al", "2b", 0, 0.5, 0.5], ["Al", "2d", 0.5, 0, 0.5]], "relaxed_in": "r²SCAN", "starting_structure": "a calculated one from the Alexandria database"}, "values": {"unscreened_plasma_energy_of_free_electrons_eV": 1.93, "least_unscreened_plasma_energy_over_polarisations_eV": 1.78, "polarisation_of_plasmon_and_onset": "along a", "lowest_plasmon_eV": 11.18, "interband_onset_eV": null, "reflectance_percent": {"450 nm": 59, "550 nm": 59, "633 nm": 60, "650 nm": 60}, "permittivity_at_633_nm": {"ε1": -4.8, "ε2": 23}, "interband_ε2": {"0.5 eV": 72, "0.75 eV": 63, "1 eV": 50, "1.25 eV": 38, "1.5 eV": 31, "2 eV": 22, "3 eV": 14, "5 eV": 5.3}, "plasmonic_quality_−ε1/ε2_at_633_nm": 0.21, "colour_CIELAB": {"L*": 81, "a*": 1, "b*": 0, "C*": 1}, "sunlight_absorbed_by_an_opaque_piece_percent": 38, "daylight_through_a_10_nm_film_percent": 21, "width_of_hyperbolic_range_eV": 0.0, "absorption_of_a_small_sphere_in_water_um2_per_um3": {"400 to 700 nm": 14, "700 to 1350 nm": 4.3}, "mean_interband_ε2_from_800_to_2500_nm": 50}, "ground_state": {"method": "r²SCAN", "program": "dft", "energy_above_hull_meV_per_atom": 28, "magnetic_order": "none"}, "notes_on_the_results": {"notes": ["The free electrons' plasma energy is 1.93 eV (2.1 along a, 1.9 along b and 1.8 along c). The plasmon is given for light polarised along a, where the crystal conducts best. That polarisation's ε₁ first rises through zero at 0.43 eV, but with an ε₂ of 87 that is too damped to count as a plasmon. The lowest zero that is sharp, or has little loss, is the plasmon at 11.18 eV.", "For light polarised along a, the ε₂ of the transitions between bands is already over 1 at 0.3 eV, the lowest energy that is looked at, so no onset is given. A clear window, in which it stays under 1 just above the plasmon, is looked for only where the plasmon lies under 5 eV.", "At 633 nm, by axis, ε is −5.8 + 22i along a, 0.25 + 20i along b and −8.8 + 26i along c. Depending on the polarisation, it reflects 61% along a, 54% along b and 65% along c, a contrast of 11 points.", "The absorption of a small sphere of it in water has no strong, clear peak between 0.5 and 5 eV, but rises to 102 μm² per μm³ by 5 eV. The sphere's plasmon needs ε₁ near −3.5 and a small ε₂.", "From 0.77 eV to 1.04 eV, ε₁ is negative for one polarisation and positive for another, and that is the widest of several such stretches. But to count as hyperbolic it has to be larger in size than ε₂ in both, and no such range is 0.05 eV wide. Within that stretch it comes nearest at 0.93 eV, where ε is 0.65 + 54i along a, −2.9 + 44i along b and 4.5 + 64i along c."]}, "run_times": {"this_property": ["r²SCAN single point with independent-particle optics (18 atoms, 5×5×5 k-mesh, 407 bands, k·p interpolation between the k-points): 91 s on 16 vCPUs (AMD EPYC)."]}}